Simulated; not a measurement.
{"film": "organosilicate glass (SiCOH) with one methyl group to three Si", "guest": "Cu", "charge": "+1", "method": "Plane-wave PAW DFT in our DFT code, at Γ, in fixed periodic cells with one added atom of the guest. Many starts were proposed by a learned potential, and r²SCAN found every structure here, with a cutoff of 330 eV, coarse grids and a held total spin. Energies are single points at those structures, with a free spin and the program's search for lower electronic states, in r²SCAN, r²SCAN+rVV10 and PBEsol at 570 eV, and in HSE06 and DD-PBE0 at 510 eV. (The cutoffs are smooth, and the program's warnings quote their upper ends, 10% higher.) Another method may prefer another site, spin or path than r²SCAN's. DD-PBE0 is PBE0 with 1/ε∞ of exact exchange, here 0.48. A full shell with a wide gap was tested for a magnetic state only in r²SCAN. There is no spin–orbit coupling, and no thermal or zero-point term. A cell's highest filled and lowest empty Kohn–Sham levels are given where they lie at the guest, shifted for its images, which can put them outside the gap.", "cells": "The film is modelled by 5 periodic cells, with no surface, which were chosen from 12 for a low energy and a wide gap. Each was built from chosen groups, with no dangling bond, by Wooten, Winer and Weaire's bond switching on our own rough springs, at a chosen 1.72 g/cm³, so its chemistry is assumed, and a deposited film has more defects. The learned potential PET-MAD-S 1.6 then relaxed each, with or without a brief anneal, and kept whichever of 60 or more local disturbances lowered it, and r²SCAN+rVV10 relaxed it to zero stress. This record uses 3 of them.", "check_against_measurements": "This film and charge haven't been checked. In the method's main check, which it missed, singly charged ions' barriers in SiO₂ and As₂Se₃ were about a quarter too low. Six looser comparisons were from 56% too low to 31% too high, and four disputed or doubtful measurements were missed by factors of 2 to 9.", "known_errors": "Cells' barriers scatter by a median 21% of their mean. A missed chain leaves a barrier too high, and a missed site too low. Searched twice as hard from another seed, 11 barriers under 2.8 eV moved by a mean of 7% (37% at worst). Higher ones are usually too high: 11 moved by a mean of 12% (39% at worst), mostly downwards. The RPA, at r²SCAN's structures, differed from 113 full shells' barriers by a mean of 4%, and VASP's r²SCAN from 14 barriers by 1%. In cells four times as large, 9 barriers at charge +1 moved by a mean of 1.4%, and 3 other saddles weren't found again. Real films have rarer and deeper traps, and other defects, than a few small cells do.", "film_alone": {"atoms_in_a_cell": {"Si": 30, "C": 10, "O": 55, "H": 30}, "density_g_per_cm3": 1.79, "r²SCAN_permittivity_at_Γ_as_a_median_of_three_cells": {"static": 3.27, "optical": 2.07}, "gap_at_Γ_eV": {"r²SCAN": 6.36, "r²SCAN+rVV10": 6.22, "PBEsol": 5.68, "HSE06": 7.25, "DD-PBE0": 10.12}}, "definitions": "A cell's barrier is the highest top on the lowest chain of hops found that takes the guest from its lowest site to a site at least 10 Å away, and counts from the lowest site. The search, in r²SCAN, pulled the guest from the low sites in many directions, ran elastic bands between some of them, converged the saddles that mattered, and relaxed to both sides of each. The other methods were run only at the first site and r²SCAN's one or two highest tops, so they can miss their own highest. It's that atom's own barrier, with no field and no other defect. The charge is the whole cell's, and the barrier has no correction for its images. The film's strain energy is that of its atoms as they stand, with the guest taken away, over the untouched film. Its lasting change compares the last site with the first, each emptied and relaxed. Two of the film's atoms count as bonded up to 0.33 Å over their covalent radii's sum, unless both are Si, Ge, B or P and they share two or more N, O or C neighbours. A bond is listed as broken or made only if their distance also changes by over 0.5 Å, and a metal's contacts with metals, Si or Ge aren't listed.", "this_charge's_mean_energy_over_the_stablest_at_mid-gap_eV": {"r²SCAN": 0.0, "HSE06": 0.0}, "mean_barrier_eV": {"r²SCAN": 0.75, "r²SCAN+rVV10": 0.75, "PBEsol": 0.63, "HSE06": 0.74, "DD-PBE0": 0.72}, "methods_spread_percent_of_r²SCAN's": 16, "methods_agree_on_the_cells'_order": true, "rates": {"about": "log₁₀ of the rate a second of such a move, from each method's mean barrier, with an assumed prefactor of 10¹³ a second, no field, and the film and the charge unchanged. An error of 0.2 eV is 1.5 powers of ten at 400 °C.", "100 °C": {"r²SCAN": 2.9, "r²SCAN+rVV10": 2.9, "PBEsol": 4.5, "HSE06": 3.0, "DD-PBE0": 3.3, "r²SCAN's_slowest_and_fastest_cells": [0.6, 6.1]}, "400 °C": {"r²SCAN": 7.4, "r²SCAN+rVV10": 7.4, "PBEsol": 8.3, "HSE06": 7.5, "DD-PBE0": 7.6, "r²SCAN's_slowest_and_fastest_cells": [6.1, 9.2]}}, "by_cell": {"cell 1": {"search": "144 pulls and 4 bands met 65 sites and 24 converged saddles, in 5,588 force calls, of which the last 3,825 gained little or nothing.", "barrier_eV": {"r²SCAN": 0.82, "r²SCAN+rVV10": 0.81, "PBEsol": 0.74, "HSE06": 0.8, "DD-PBE0": 0.75, "RPA on r²SCAN's orbitals, at Γ only, with a screening cutoff of 400 eV": 0.84}, "r²SCAN": {"lowest_site": {"film's_bonds_changed": "none", "neighbours_Å": "O 1.88, O 1.89", "guest's_Bader_charge_e": 0.71, "cell's_moment_μB": 0, "highest_filled_level": {"over_the_film's_valence_edge_eV": 0.5, "share_on_the_guest": 0.85}, "film's_strain_energy_eV": 0.56, "atoms_within_3.6_Å_of_the_guest_xyz": "O 0.86 -0.05 1.67; O -0.72 -0.21 -1.73; O -1.79 1.84 -0.71; Si 1.12 -1.72 1.90; H 0.44 2.76 0.35; Si -1.43 1.26 -2.17; H -1.28 -2.22 1.51; O -2.20 1.00 1.75; O 0.39 -2.59 -1.43; Si 1.09 1.48 2.38; Si -0.72 -1.80 -2.30; O 2.00 -2.21 0.63; C 1.31 2.69 1.02; H 2.19 2.44 0.43; C -0.42 -2.71 1.96; Si -2.62 2.11 0.65; Si 1.92 -2.73 -0.89; H 0.68 2.47 -2.49"}, "highest_top": {"distance_from_the_lowest_site_Å": 4.6, "film's_bonds_changed_since_then": "none", "neighbours_Å": "O 1.95, O 2.00, O 2.21, O 2.41", "guest's_Bader_charge_e": 0.72, "cell's_moment_μB": 0, "highest_filled_level": {"over_the_film's_valence_edge_eV": 1.07, "share_on_the_guest": 0.83}, "film's_strain_energy_eV": 0.57, "atoms_within_3.6_Å_of_the_guest_xyz": "O -1.30 -1.23 -0.79; O 1.78 0.84 -0.35; O -0.79 1.99 0.55; O 0.53 -2.24 0.73; O -0.04 1.77 -1.94; Si -0.36 -2.57 -0.58; Si -1.33 2.12 -1.00; Si 2.41 0.82 1.18; Si 1.56 1.86 -1.65; O 1.30 1.58 2.10; O -2.49 1.04 -1.24; Si -2.75 -0.56 -1.24; O 2.51 -0.74 1.63; Si 1.44 -1.89 2.05; Si 0.04 2.59 1.85; O 0.59 -2.72 -1.88; O 0.54 -1.25 3.20"}, "hops": [{"top_eV": 0.82, "neighbours_at_the_top_Å": "O 1.95, O 2.00, O 2.21, O 2.41", "next_site_eV": 0.27, "neighbours_there_Å": "O 1.92, O 1.95, O 2.41", "guest_moves_Å": 6.5, "film's_largest_move_Å": 0.4, "lesser_sites_passed": 3}, {"top_eV": 0.68, "neighbours_at_the_top_Å": "O 2.08, O 2.10, O 2.10, O 2.49, O 2.54", "next_site_eV": 0.18, "neighbours_there_Å": "O 1.89, O 1.89", "guest_moves_Å": 3.5, "film's_largest_move_Å": 0.4}, {"top_eV": 0.54, "neighbours_at_the_top_Å": "H 1.76, O 2.18, O 2.22", "next_site_eV": 0.29, "neighbours_there_Å": "H 1.86, O 1.92, H 2.10", "guest_moves_Å": 3.7, "film's_largest_move_Å": 0.5, "lesser_sites_passed": 3}], "film's_bonds_changed_at_the_end": "none", "lasting_change_in_the_film_eV": 0.0}}, "cell 2": {"search": "313 pulls and 9 bands met 96 sites and 27 converged saddles, in 9,527 force calls, of which the last 3,785 gained little or nothing.", "barrier_eV": {"r²SCAN": 0.92, "r²SCAN+rVV10": 0.93, "PBEsol": 0.76, "HSE06": 0.94, "DD-PBE0": 0.95}, "r²SCAN": {"lowest_site": {"film's_bonds_changed": "none", "neighbours_Å": "O 1.89, O 1.90", "guest's_Bader_charge_e": 0.73, "cell's_moment_μB": 0, "highest_filled_level": {"over_the_film's_valence_edge_eV": 0.39, "share_on_the_guest": 0.88}, "film's_strain_energy_eV": 0.62, "atoms_within_3.6_Å_of_the_guest_xyz": "O 0.70 -0.38 -1.71; O -0.65 0.44 1.73; Si -1.13 2.06 1.65; Si 1.50 -1.87 -1.61; H 2.05 -2.03 0.78; O 0.15 2.86 1.11; Si 0.23 0.55 -3.03; O -0.01 2.03 -2.44; Si -0.70 -0.61 3.04; C 2.59 -1.92 -0.15; O -2.35 2.13 0.64; O -2.57 -1.99 0.20; O 0.26 -2.90 -1.51; H 3.23 -1.05 -0.08; O 2.59 0.51 2.28; O -1.47 -1.93 2.59"}, "highest_top": {"distance_from_the_lowest_site_Å": 7.7, "film's_bonds_changed_since_then": "none", "neighbours_Å": "H 1.75, H 1.83, O 1.98, Si 2.68", "guest's_Bader_charge_e": 0.7, "cell's_moment_μB": 0, "highest_filled_level": {"over_the_film's_valence_edge_eV": -0.03, "share_on_the_guest": 0.83}, "lowest_empty_level": {"over_the_film's_valence_edge_eV": 4.21, "share_on_the_guest": 0.28}, "film's_strain_energy_eV": 0.58, "atoms_within_3.6_Å_of_the_guest_xyz": "H -0.72 -0.19 1.59; H -1.36 0.38 -1.16; O 1.65 -0.34 -1.03; C -0.23 0.62 2.20; C -1.72 1.40 -0.90; H -0.44 -2.44 0.34; Si 1.06 1.86 1.62; H -2.35 1.35 -0.01; O 2.36 1.03 1.08; O 0.44 2.77 0.43; Si 2.90 0.56 -0.37; H 0.22 0.04 3.02; Si -0.54 2.86 -0.88; H -1.08 1.17 2.59; H -0.62 -1.99 -2.40; Si 1.71 -1.15 -2.52; H -2.39 1.58 -1.75; C -1.04 -3.01 1.06; H -0.52 -0.47 -3.32; C -0.01 -1.41 -3.10; H -0.68 -2.79 2.06; H -2.09 -2.71 0.97"}, "hops": [{"top_eV": 0.3, "neighbours_at_the_top_Å": "O 1.94, O 2.20, O 2.20", "next_site_eV": 0.18, "neighbours_there_Å": "O 1.95, O 1.95, O 2.58", "guest_moves_Å": 1.5, "film's_largest_move_Å": 1.3, "lesser_sites_passed": 1}, {"top_eV": 0.36, "neighbours_at_the_top_Å": "O 1.92, O 2.02, O 2.26", "next_site_eV": 0.01, "neighbours_there_Å": "O 1.89, O 1.90", "guest_moves_Å": 2.4, "film's_largest_move_Å": 0.6, "lesser_sites_passed": 1}, {"top_eV": 0.82, "neighbours_at_the_top_Å": "H 1.85, H 1.93, O 2.03, O 2.56", "next_site_eV": 0.6, "neighbours_there_Å": "H 1.78, H 1.83, O 1.91", "guest_moves_Å": 3.9, "film's_largest_move_Å": 1.2, "lesser_sites_passed": 2}, {"top_eV": 0.92, "neighbours_at_the_top_Å": "H 1.75, H 1.83, O 1.98, Si 2.68", "next_site_eV": 0.6, "neighbours_there_Å": "H 1.70, O 1.89, Si 2.54", "guest_moves_Å": 2.5, "film's_largest_move_Å": 1.2}, {"top_eV": 0.8, "neighbours_at_the_top_Å": "O 1.93, O 1.98, O 2.21, O 2.46", "next_site_eV": 0.12, "neighbours_there_Å": "O 2.02, O 2.13, O 2.14", "guest_moves_Å": 4.6, "film's_largest_move_Å": 0.8, "lesser_sites_passed": 3}], "film's_bonds_changed_at_the_end": "none", "lasting_change_in_the_film_eV": 0.0}}, "cell 3": {"search": "289 pulls and 17 bands met 81 sites and 21 converged saddles, in 9,172 force calls, of which the last 3,800 gained little or nothing.", "barrier_eV": {"r²SCAN": 0.51, "r²SCAN+rVV10": 0.5, "PBEsol": 0.4, "HSE06": 0.47, "DD-PBE0": 0.46}, "r²SCAN": {"lowest_site": {"film's_bonds_changed": "none", "neighbours_Å": "O 1.90, O 1.93", "guest's_Bader_charge_e": 0.73, "cell's_moment_μB": 0, "highest_filled_level": {"over_the_film's_valence_edge_eV": 0.66, "share_on_the_guest": 0.85}, "film's_strain_energy_eV": 0.59, "atoms_within_3.6_Å_of_the_guest_xyz": "O 1.84 -0.40 0.22; O -1.89 0.01 -0.38; H 0.08 -2.38 -0.98; O 0.55 -1.77 1.89; C -0.50 -2.06 -1.85; H 0.11 -1.40 -2.46; Si -2.13 -1.38 -1.34; O -1.95 0.41 2.19; Si 2.07 -1.62 1.38; H -0.26 2.97 -0.22; H 0.08 1.50 -2.60; Si -2.85 0.59 0.86; Si 3.16 0.28 -0.58; H 2.12 2.45 -0.24; C 2.76 2.01 -1.00"}, "highest_top": {"distance_from_the_lowest_site_Å": 5.0, "film's_bonds_changed_since_then": "none", "neighbours_Å": "H 1.77, O 2.14, O 2.18, O 2.29", "guest's_Bader_charge_e": 0.74, "cell's_moment_μB": 0, "highest_filled_level": {"over_the_film's_valence_edge_eV": 1.13, "share_on_the_guest": 0.83}, "film's_strain_energy_eV": 0.65, "atoms_within_3.6_Å_of_the_guest_xyz": "H 0.15 -0.77 1.59; O 1.40 0.76 -1.43; O -1.33 1.68 0.40; C -0.92 -0.60 1.93; O 0.93 -1.75 -1.15; H -1.60 -1.28 1.42; Si -1.54 1.15 1.95; Si 2.10 -0.73 -1.66; O -0.78 0.44 -2.74; Si 0.36 1.58 -2.47; H -0.81 -0.96 2.96; Si -0.69 3.14 -0.07; O -0.17 2.82 -1.57; H -0.26 -3.15 1.49; Si 0.73 -3.36 -0.76"}, "hops": [{"top_eV": 0.5, "neighbours_at_the_top_Å": "H 1.86, O 1.89, H 2.04", "next_site_eV": 0.13, "neighbours_there_Å": "O 1.97, H 1.98, H 2.06, C 2.08, O 2.22", "guest_moves_Å": 3.3, "film's_largest_move_Å": 0.9, "lesser_sites_passed": 1}, {"top_eV": 0.26, "neighbours_at_the_top_Å": "O 2.04, H 2.09, O 2.12, O 2.37", "next_site_eV": 0.16, "neighbours_there_Å": "O 1.95, O 2.02, O 2.37", "guest_moves_Å": 1.4, "film's_largest_move_Å": 1.3}, {"top_eV": 0.51, "neighbours_at_the_top_Å": "H 1.77, O 2.14, O 2.18, O 2.29", "next_site_eV": 0.0, "neighbours_there_Å": "O 1.92, O 1.95, O 2.57", "guest_moves_Å": 4.7, "film's_largest_move_Å": 1.9, "lesser_sites_passed": 4}, {"top_eV": 0.26, "neighbours_at_the_top_Å": "O 1.99, O 2.04, O 2.40", "next_site_eV": 0.17, "neighbours_there_Å": "O 1.90, O 1.90", "guest_moves_Å": 1.7, "film's_largest_move_Å": 0.3}, {"top_eV": 0.5, "neighbours_at_the_top_Å": "H 1.69, O 2.08, O 2.27", "next_site_eV": 0.17, "neighbours_there_Å": "O 1.93, O 1.93, O 2.54", "guest_moves_Å": 3.7, "film's_largest_move_Å": 0.5, "lesser_sites_passed": 1}, {"top_eV": 0.27, "neighbours_at_the_top_Å": "O 1.98, O 2.14, O 2.27", "next_site_eV": 0.21, "neighbours_there_Å": "O 1.95, O 1.99, O 2.57", "guest_moves_Å": 0.9, "film's_largest_move_Å": 0.4}], "film's_bonds_changed_at_the_end": "none", "lasting_change_in_the_film_eV": 0.0}}}, "run_times": ["further relaxations at one charge, in r²SCAN at the searches' cutoff, in our DFT code, 3 runs (126 atoms): 56 to 59 s each on one H200.", "a stretch of the search for hops, in r²SCAN at the searches' cutoff, in our DFT code, 3 runs (126 atoms): 633 to 1,101 s each on one H200.", "single points in r²SCAN, with the search for lower states, in our DFT code, 8 runs (125 to 126 atoms): 160 to 481 s each on 8 vCPUs (AMD EPYC).", "single points in r²SCAN, then r²SCAN+rVV10, then PBEsol, with the search for lower states, in our DFT code, 9 runs (126 atoms): 93 to 140 s each on 8 vCPUs (AMD EPYC).", "single points in HSE06, then DD-PBE0, with the search for lower states, in our DFT code, 9 runs (126 atoms): 15 to 22 s each on one H200.", "relaxations of the film with the guest taken out, in r²SCAN at the searches' cutoff, in our DFT code, 3 runs (125 atoms): 188 to 318 s each on 4 vCPUs (Intel Xeon).", "single point with r²SCAN, then the RPA, in our DFT code, 3 runs (126 atoms): 50 to 56 s each on one H200."]}